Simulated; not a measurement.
{"formula": "La2AuAl7", "space_group": "P-4m2", "property": "orbital make-up of the electronic states", "method": {"name": "r²SCAN, with Löwdin's projections of the states", "program": "our DFT code", "known_error": "In our tests on 61 crystals, our DFT code and VASP agreed within 0.05 eV on a centre and 1 point on a share nine times in ten, but another choice of orbitals often changes a share by 10 to 60% of itself, and typically moves a centre by 0.1 eV, or by 0.3 for an early metal's d and 0.7 for a metal's p."}, "notes": ["Our DFT code projects the states on free atoms' orbitals, made orthogonal by Löwdin's method, and our own script averages over energy, so counts and shares are approximate.", "A shell's centre is the mean energy of the middle 80% of its filled states, over all its element's atoms, and its marks are the means around their 10% and 90% points. Its count includes its share of the bonds, so a formally empty shell has one too.", "Energies are from the Fermi level, and states are counted down to −12 eV, or −17 for La 5d and Al 3p. A shell may have gaps between its marks, so its centre is a mean and needn't be a level. Weight in a distant band can pull a mark far out, and the centre too.", "Densities of states are of both spins, and are converged to about 5%, except beside narrow peaks and in dips. Those at the Fermi level are averaged over about 0.1 eV, so beside a steep edge they take in its tail.", "The rest of the states lies in shells that aren't named, such as most elements' outer s, or in no orbital, as between the atoms. Most metals' empty p shells aren't projected on, so their neighbours' counts and shares take in part of that weight.", "The d shell of La is wide enough to take in part of the neighbours' states, so its weight in the filled states and at the Fermi level can be too high.", "The f shell of La is empty in the free atom, so its count is mixed in from other states, and its weight in the filled states and at the Fermi level depends much on the projection.", "These states are calculated without spin–orbit coupling, which would split Au 5d."], "caution": "The crystal's structure or ground state is in some doubt; see the notes after the results.", "structure": {"cell": {"a": 4.36, "c": 11.018}, "sites": [["La", "2g", 0, 0.5, 0.2504], ["Au", "1a", 0, 0, 0], ["Al", "1b", 0.5, 0.5, 0], ["Al", "1c", 0.5, 0.5, 0.5], ["Al", "1d", 0, 0, 0.5], ["Al", "2g", 0, 0.5, 0.6377], ["Al", "2g", 0, 0.5, 0.8699]], "relaxed_in": "r²SCAN", "starting_structure": "a calculated one from the Alexandria database"}, "values": {"filled_shells": {"La 5d": {"electrons_per_atom": 2.3, "centre_eV": -2.47, "lower_mark_eV": -6.5, "upper_mark_eV": -0.6}, "La 4f": {"electrons_per_atom": 0.2, "centre_eV": -1.69, "lower_mark_eV": -4.9, "upper_mark_eV": -0.2}, "Au 5d": {"electrons_per_atom": 9.5, "centre_eV": -5.61, "lower_mark_eV": -6.6, "upper_mark_eV": -4.1}, "Al 3p": {"electrons_per_atom": 2.2, "centre_eV": -3.43, "lower_mark_eV": -7.3, "upper_mark_eV": -1.1}}, "states_at_the_fermi_level_per_eV_per_atom": 0.24, "mean_states_per_eV_per_atom_in_ranges_from_the_fermi_level": {"−1.5 to 0 eV": 0.33, "−0.3 to 0 eV": 0.2, "0 to 0.3 eV": 0.36, "0 to 1.5 eV": 0.63}, "shares_at_the_fermi_level_percent": {"Al 3p": 45, "La 5d": 28, "La 4f": 8, "Au 5d": 2, "the rest": 17}, "states_at_the_fermi_level_per_eV_per_atom_of_its_element": {"La 5d": 0.34, "La 4f": 0.098, "Au 5d": 0.044, "Al 3p": 0.16}}, "ground_state": {"method": "r²SCAN", "program": "our DFT code", "energy_above_hull_meV_per_atom": 38, "magnetic_order": "none"}, "notes_on_the_results": {"notes": ["Within 1.5 eV of the Fermi level the density of states, per eV and atom and averaged over about 0.1 eV, is highest (0.87) at +1.25 eV. Within 1.5 eV of the Fermi level it is lowest (0.17) at −0.05 eV.", "The remaining notes are on the crystal's structure and ground state.", "The crystal lies 38 meV per atom above another structure of this formula, one built by analogy with a form of La₂AuGa₇, in space group P4mm."]}, "run_times": {"this_property": ["Our DFT code, r²SCAN single point with density of states (10 atoms, 256 k-points, 1,350-point k-mesh for the density of states): 12 s on 16 vCPUs (AMD EPYC)."]}}